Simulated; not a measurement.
{"formula": "La8CoRuRh2", "space_group": "P2/m", "property": "surface energy and work function", "of": {"face": "(0 1 0)", "terminations": ["half a plane of La2Rh, with La2Co at 2.08 Å beneath it as cut", "half a plane of La2Rh, with La2Ru at 2.15 Å beneath it as cut"]}, "method": {"name": "r²SCAN on a slab", "program": "dft", "known_error": "In our r²SCAN tests, work functions were 0.2 eV too low on average and up to 0.7 (37 faces of 16 crystals), and five elements' mean surface energies within 21% of measurement; compounds' are untested."}, "notes": ["The slab has no spin, so any moment that Co would take up at the face is left out.", "The surface stress is rough: in our test on one face of a metal, it went from 0.8 to 1.9 N/m with the mesh and the thickness.", "The cut leaves half of one plane on each side, and a face that ends in a whole plane can have very different values.", "The cut breaks 11.0 La–La (3.63 to 4.04 Å), 4.4 La–Rh (2.85 to 2.86 Å), 2.2 La–Co (2.76 Å) and 2.2 La–Ru (2.83 Å) bonds per nm², for the two new faces together.", "The slab's two sides differ, so its energy and stress are their means, and any pair of numbers is in the order of the terminations.", "The slab is bare and stoichiometric. A learned potential (PET-OMat) chose its cut and starting positions, from which r²SCAN relaxed it, with its middle held. A reconstruction may have been missed, and no other thickness was tried.", "The remaining notes are on the crystal's structure and ground state.", "r²SCAN puts the magnetic metals Cr, Fe and Co too low in energy beside many of their compounds, so one that has been made can seem unstable, most of all where that element is among its competing phases."], "values": {"mean_surface_energy_J_per_m2": 0.92, "work_function_eV": [2.74, 2.65], "mean_tensile_surface_stress_averaged_over_directions_N_per_m": 0.7, "outer_atoms_move_out_from_slab_middle_A": [{"Rh": -0.47, "La": -0.39}, {"Rh": -0.37, "La": -0.33}]}, "structure": {"cell": {"a": 6.724, "b": 8.476, "c": 6.755, "beta": 89.74}, "sites": [["La", "2m", 0.2807, 0, 0.3194], ["La", "2n", 0.2807, 0.5, 0.3218], ["La", "4o", 0.2079, 0.2446, 0.8272], ["Co", "1a", 0, 0, 0], ["Ru", "1b", 0, 0.5, 0], ["Rh", "2l", 0.5, 0.2483, 0.5]], "relaxed_in": "r²SCAN", "starting_structure": "a calculated one from the Alexandria database", "slab": {"atoms": 48, "thickness_A": 17.0, "surface_cell": {"a": 6.76, "b": 13.45, "gamma": 90.3}}}, "ground_state": {"method": "r²SCAN", "program": "dft", "energy_above_hull_meV_per_atom": 51, "magnetic_order": "none"}, "notes_on_the_results": {"notes": ["Another cut of this face gives 0.94 J/m², as the mean of its two sides.", "Another cut of this face gives 0.93 J/m²."]}, "run_times": {"this_property": ["The learned potential PET-OMat, first guess at the structure, which DFT may not use (12 atoms): 13 s on 4 vCPUs (AMD EPYC).", "The learned potential PET-OMat, screening and relaxations of candidate slabs, 3 runs (at most 112 atoms): from 49 s (1 face) to 4.2 min (13 faces) on 16 vCPUs (AMD EPYC), summing to 6.3 min.", "r²SCAN relaxation in a fixed cell, 6 runs (cell with vacuum): from 68 s (24 atoms, 36 k-points, 5 steps) to 11 min (48 atoms, 18 k-points, 7 steps) on 16 vCPUs, summing to 26 min.", "r²SCAN single point, 10 runs: from 33 s (12 atoms, 576 k-points) to 3.5 min (48 atoms, 40 k-points, cell with vacuum) on 16 vCPUs, summing to 20 min.", "Together these used 14 vCPU-hours.", "These runs were for 6 cuts of its faces together."]}}